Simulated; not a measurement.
{"formula": "InCl", "space_group": "P2_13", "property": "an insulator's band gap by Slater's half-occupation idea, a semilocal stand-in for GW", "method": {"name": "the DFT-1/2 method, starting from the crystal as relaxed in r²SCAN+rVV10", "program": "VASP 6.6.1; Quantum ESPRESSO 7.5 for the free atoms' tabulated potentials", "run_in": "PBEsol-1/2", "in_general": "Ferreira, Marques and Teles's method (2008) adds to PBEsol the change in an atom's potential on losing half an electron, cut off to give the widest gap. It is self-consistent, without spin–orbit coupling. Against Tran and Blaha's measured gaps (2017), ours average 0.3 eV too wide for 32 semiconductors (at worst 1.0), and too narrow for five wide-gap oxides (0.5), seven wide-gap halides (1.0), and copper(I) oxide and halides (0.9). Quantum ESPRESSO's atomic code gives that change in the potential, and VASP the levels. Our own scripts trim the change, add it to the PAW data, choose the shells and radii, and find the band edges.", "caveats": ["Its base functional and its rule for d shells were kept here partly because the alternatives overshot measured gaps further, and this crystal may have been among those compared."]}, "structure": {"cell": {"a": 12.148}, "sites": [["In", "4a", 0.0337, 0.0337, 0.0337], ["In", "4a", 0.4642, 0.4642, 0.4642], ["In", "12b", 0.0318, 0.7488, 0.7832], ["In", "12b", 0.0287, 0.7517, 0.285], ["Cl", "4a", 0.2068, 0.2068, 0.2068], ["Cl", "4a", 0.8025, 0.8025, 0.8025], ["Cl", "12b", -0.0055, 0.3041, 0.9433], ["Cl", "12b", 0.0156, 0.3054, 0.4393]], "relaxed_in": "r²SCAN+rVV10", "starting_structure": "a measured one from the Crystallography Open Database"}, "values": {"band_gap_in_PBEsol-1/2_in_eV": 3.17, "excess_of_the_least_direct_gap_over_the_band_gap_in_PBEsol-1/2_in_eV": 0}, "notes_on_the_results": {"notes": ["Band gap in PBEsol-1/2, by VASP, on the structure that r²SCAN+rVV10 gave: 3.17 eV, direct, at a point near k = (0.16, 0.12, 0.01). Here k is in the reciprocal axes of the conventional cell.", "In plain PBEsol, the valence top's projection on the atoms' orbitals is 54% In s and 40% Cl p. Half an electron was taken from each of In 5s and Cl 3p.", "The radii were scanned on a coarser k-mesh, where plain PBEsol gives a gap of 1.97 eV. Each shell was scanned with the other kept shells corrected. With In 5s's potential cut off at 1.32, 1.55 and 1.81 Å, the gap is 3.07, 3.17 and 3.07 eV, against 2.58 without it, so 1.55 Å was taken. With Cl 3p's potential cut off at 1.47, 1.72 and 2.02 Å, the gap is 3.09, 3.17 and 3.09 eV, against 2.34 without it, so 1.72 Å was taken.", "With the correction, the projection is 63% In s and 33% Cl p at the valence top, and 68% In p and 11% In s at the conduction bottom.", "Band gap in r²SCAN+rVV10 itself, by our DFT code in the ground state: 2.24 eV, indirect, from a point near k = (0.25, 0.19, 0) to a point near k = (0.28, 0, 0.06)."]}, "run_times": {"this_calculation": ["VASP, PBEsol-1/2 ground state and band-edge search, with the coarser runs that choose the correction (64 atoms, 2×2×2 k-mesh): 6.4 h on 60 vCPUs (Intel Xeon)."]}}